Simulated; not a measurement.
{"formula": "Sc4SeS2", "space_group": "R-3m", "property": "band gap", "method": {"name": "HSE06, without phonons or spin–orbit coupling", "program": "dft", "known_error": "In our tests HSE06 closed several narrow gaps, of up to 0.3 eV, and an optical one of 0.75 eV. A zero can also be false where the real crystal has a lower symmetry."}, "notes": ["The calculation keeps the crystal's symmetry, so it could miss a gap that needs orbitals or charges to order, or atoms to pair."], "structure": {"cell": {"a": 3.664, "c": 35.756}, "sites": [["Sc", "6c", 0, 0, 0.1302], ["Sc", "6c", 0, 0, 0.2841], ["Se", "3a", 0, 0, 0], ["S", "6c", 0, 0, 0.4223]], "relaxed_in": "r²SCAN", "starting_structure": "a calculated one from the Alexandria database"}, "values": {"band_gap_eV": 0.0}, "ground_state": {"method": "r²SCAN", "program": "dft", "energy_above_hull_meV_per_atom": 33, "band_gap_eV": 0.0, "magnetic_order": "none"}, "run_times": {"this_property": ["HSE06 single point with band energies (7 atoms, 121 k-points, bands at 10 k-points): 2.4 min on 16 vCPUs (AMD EPYC)."]}}